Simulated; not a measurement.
{"formula": "Y2Fe3Ru", "space_group": "P6_3/mmc", "property": "electric field gradients and quadrupole couplings", "method": {"name": "r²SCAN", "program": "dft", "known_error": "In our tests on 74 crystals, none a known magnet or with a U, 83 quadrupole couplings lay typically 10% from the measured ones, but small ones can be far off, and in four salts with nearly degenerate d orbitals Fe's Mössbauer splittings were mostly 1.6 to 3 times too large."}, "notes": ["The gradients are for atoms at rest. Vzz is the tensor's principal value of largest size. A coupling is the size of eQVzz/h, for the isotope's tabulated quadrupole moment Q (Stone, IAEA, INDC(NDS)-0833, 2021).", "The gradients are those of the magnetic state, whose order, uneven filling of the orbitals or slight distortion can give a site a gradient or an asymmetry that the structure's symmetry forbids. Where it makes a site's atoms differ, the largest is given. An NQR line leaves out the hyperfine field of that order, which would split it.", "The remaining notes are on the crystal's structure and ground state.", "r²SCAN puts the magnetic metals Cr, Fe and Co too low in energy beside many of their compounds, so one that has been made can seem unstable, most of all where that element is among its competing phases.", "r²SCAN can give a metal moments that are too large, or that the real one lacks, and can choose the wrong order."], "caution": "Some of these results are doubtful; see the notes after them.", "structure": {"cell": {"a": 5.205, "c": 8.761}, "sites": [["Y", "4f", "1/3", "2/3", 0.0635], ["Fe", "6h", 0.8347, 0.6694, 0.25], ["Ru", "2a", 0, 0, 0]], "relaxed_in": "r²SCAN", "starting_structure": "a calculated one from the Alexandria database"}, "values": {"sites": {"Y": {"Vzz_1e21_V_per_m2": -1.54, "asymmetry": 0.0}, "Fe": {"Vzz_1e21_V_per_m2": -5.1, "asymmetry": 0.12}, "Ru": {"Vzz_1e21_V_per_m2": -6.03, "asymmetry": 0.0, "Vzz_axis": "along c", "isotope": "101Ru", "quadrupole_coupling_size_MHz": 67.1, "highest_NQR_line_MHz": 20.1}}}, "ground_state": {"method": "r²SCAN", "program": "dft", "energy_above_hull_meV_per_atom": 77, "magnetic_order": "ferromagnetic"}, "notes_on_the_results": {"notes": ["By Löwdin's projections, Ru's d orbitals hold 7.55 electrons, and dxy + dx²−y² − (dxz + dyz)/2 − dz² is +0.13, with z along the axis of Vzz. These counts move charge from anions to cations, so they compare only between sites with like neighbours, and to about 0.03 electron. A positive imbalance makes Vzz more positive, but uneven p orbitals, which aren't counted, often outweigh it.", "At Y and Fe, a coarser mesh of k-points may change the gradient by up to a quarter, or by 0.04 × 10²¹ V/m² where it is small."]}, "run_times": {"this_property": ["r²SCAN single point with electric field gradients, 2 runs (12 atoms, spin-polarised): 24 s (600 k-points) and 26 s (1,152 k-points) on 16 vCPUs (AMD EPYC).", "r²SCAN single point (12 atoms, 600 k-points, spin-polarised): 27 s on 16 vCPUs (AMD EPYC).", "Together these used 21 vCPU-minutes."]}}